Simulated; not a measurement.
{"material": "amorphous Hf₇₈La₂₂ oxynitride with 44% N", "nominal_atomic_percent": {"Hf": 30.6, "La": 8.63, "N": 26.74, "O": 34.03}, "how_its_cells_were_made": "The learned potential PET-MAD-S 1.6 cooled 6 melts of about 100 atoms (starting temperature 4100 to 4500 K) at 91 to 99 K/ps, with its pressure corrected to DFT's, to 45% of their starting temperature, and then to 300 K in a few ps. VASP, in r²SCAN+rVV10 without spin, then relaxed each glass's atoms and volume at 0 K. Springs kept the hot anions from pairing. So fast a quench leaves more disorder than a real glass has, and the composition may really crystallise or unmix.", "cell": "Number 2 of 6. One cell's values scatter about the glass's.", "atoms_in_the_cell": {"Hf": 30, "La": 8, "N": 26, "O": 33}, "structure": {"method": "A learned potential's quench, last relaxed in r²SCAN+rVV10 by our DFT code.", "cubic_cell_side_angstrom": 11.009, "positions_angstrom": {"Hf": [[9.43, 9.29, 6.06], [0.11, 0.4, 3.01], [3.98, 5.44, 1.16], [9.1, 7.1, 8.49], [2.27, 9.9, 5.33], [3.33, 10.23, 8.5], [10.46, 2.51, 0.59], [9.87, 6.11, 5.49], [6.73, 3.73, 5.67], [1.17, 4.4, 6.81], [5.2, 0.18, 10.89], [3.66, 8.19, 10.8], [1.67, 4.56, 10.5], [1.12, 1.62, 8.27], [7.26, 3.65, 10.68], [8.94, 3.89, 3.39], [2.53, 1.68, 0.32], [9.97, 6.24, 0.76], [7.0, 5.88, 2.05], [6.89, 6.96, 5.15], [3.94, 7.01, 6.18], [9.35, 8.3, 2.98], [10.33, 2.08, 5.33], [7.06, 8.43, 10.96], [5.83, 6.15, 9.24], [6.16, 9.18, 7.71], [7.95, 0.09, 1.39], [1.9, 7.8, 2.84], [8.96, 3.99, 7.91], [3.09, 1.86, 5.32]], "La": [[7.17, 0.54, 5.29], [8.6, 0.82, 8.93], [1.45, 3.9, 3.09], [4.89, 2.4, 8.15], [5.15, 9.36, 3.26], [5.28, 2.53, 2.65], [10.86, 9.76, 10.84], [1.34, 7.34, 8.4]], "N": [[8.49, 4.5, 1.27], [0.89, 0.87, 1.19], [6.23, 9.87, 1.14], [2.17, 9.14, 9.81], [5.59, 8.35, 5.93], [9.83, 0.12, 5.25], [5.0, 9.42, 9.62], [1.23, 1.59, 4.48], [2.59, 2.89, 7.02], [7.3, 2.77, 7.51], [10.39, 7.16, 10.07], [7.14, 7.76, 8.93], [10.15, 2.36, 2.7], [3.47, 0.96, 9.62], [3.02, 3.65, 0.88], [8.29, 2.59, 4.83], [10.64, 2.71, 7.31], [10.34, 5.65, 7.45], [8.27, 7.43, 1.34], [0.05, 7.39, 2.05], [10.7, 4.37, 4.73], [2.81, 6.31, 10.78], [1.08, 2.62, 10.09], [9.58, 10.16, 2.2], [6.64, 1.62, 10.78], [5.59, 6.79, 0.21]], "O": [[2.13, 0.2, 6.98], [8.41, 7.49, 6.46], [2.12, 6.01, 6.08], [5.3, 2.25, 5.46], [8.41, 9.87, 10.45], [3.12, 8.17, 4.5], [5.46, 5.59, 5.86], [10.35, 8.64, 7.74], [9.13, 3.13, 9.82], [3.29, 8.68, 1.7], [3.45, 3.18, 3.87], [10.52, 7.97, 4.85], [5.8, 4.36, 1.22], [5.56, 4.18, 9.57], [8.58, 6.24, 3.76], [7.89, 5.29, 9.18], [2.83, 8.73, 6.97], [4.29, 6.84, 8.18], [1.25, 9.72, 3.58], [5.93, 7.09, 3.31], [3.79, 10.94, 4.69], [2.81, 5.96, 2.73], [9.28, 1.03, 0.21], [7.86, 10.16, 7.21], [10.87, 0.25, 8.99], [7.92, 8.95, 4.4], [5.18, 11.0, 7.49], [1.68, 5.03, 8.6], [8.11, 5.11, 6.13], [6.8, 4.37, 3.62], [0.22, 4.57, 0.88], [4.1, 0.83, 1.41], [6.79, 0.7, 3.0]]}}, "density": {"method": "The volume that VASP's r²SCAN+rVV10 gave after the learned potential's quench.", "known_error": "It was 4% from the measured density (root mean square) in 45 oxide glasses and dense films.", "g_per_cm3": 9.16}, "thermal_conductivity": {"method": "Calculated by the harmonic theory of Allen and Feldman, in r²SCAN+rVV10 without spin, by our plane-wave PAW DFT code. That relaxed the cell's atoms again at its volume, to 0.003 eV/Å, and found its force constants by perturbation theory, at 500 eV and Γ. They were interpolated to 4×4×4 wavevectors, with the long-ranged forces of the Born charges. A mode's diffusivity sums its couplings to the others by the heat flux, and we gave that sum's delta function a Gaussian's standard deviation of 1 meV, which is four spacings of the lower half of the modes. The modes have Bose–Einstein statistics, and the structure is frozen at every temperature. Anharmonicity, the long free paths of sound waves, any electrons' heat and a film's interfaces are left out.", "known_error": "It usually reads low, and it failed its check on films. For about 55 bulk oxide glasses at room temperature, it gave a median 0.8 of the measured value, and 0.65 to 1.1 for eight in ten. About a quarter of those were measured as diffusivities, which we multiplied by our own heat capacities. For 19 oxide and nitride films the median was 0.8 too, but that range was 0.5 to 1.6, and it predicted the changes between one laboratory's films no better than assuming none. In–Zn and In–Ga–Zn oxides read 0.45 to 0.75, and no oxide of Hf or Zr could be checked. Other temperatures are nearly unchecked, and the cold values can be much lower still, as Si₃N₄'s was at 100 K.", "at_300_k_w_per_m_k": 0.76, "along_x_y_and_z_at_300_k_w_per_m_k": [0.733, 0.8, 0.746], "by_temperature_w_per_m_k": {"100 K": 0.412, "150 K": 0.544, "200 K": 0.641, "250 K": 0.71, "300 K": 0.76, "400 K": 0.82, "500 K": 0.854, "600 K": 0.874}}, "dielectric_response": {"method": "Perturbation theory in r²SCAN+rVV10 by our DFT code, on a shifted 2×2×2 mesh, with the ions' part from the harmonic modes at Γ. One soft mode can dominate that part in a cell.", "known_error": "These weren't themselves checked against measurements. In 356 oxide cells both constants were a median 2% above those of a method in VASP, whose static constant erred by about 25% against measured oxides. That one was 1.6 to 1.8 times too high for five of nine films with much La or Zr, and only 0.4 to 0.6 of the four highest measured constants, those of Nb₂O₅, SrTa₂O₆, LaLuO₃ and a bismuth borate.", "electronic_dielectric_constant": 5.77, "static_dielectric_constant": 25.6, "mean_born_charges_e": {"Hf": 4.77, "La": 4.33, "N": -3.35, "O": -2.75}}, "run_times": ["r²SCAN+rVV10 relaxation, perturbation theory with a field and Allen–Feldman sums in our DFT code (97 atoms): 989 s on 16 vCPUs (AMD EPYC)."]}